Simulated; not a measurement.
{"formula": "ZnSe", "crystal": "ZnSe", "space_group": "F-43m", "property": "how much a point defect lowers the lattice thermal conductivity", "of": {"defect": "a vacancy on Se's site", "site": "4c (0.25, 0.25, 0.25)", "charge": 2, "unpaired_electrons": 0, "masses_amu": {"Se": 79.0}, "1e20_per_cm3_as_percent_of_the_atoms": 0.23}, "series": ["Defects on Se's site in ZnSe, at a charge of +2, as scatterers of heat", "A vacancy on Se's site in ZnSe, at each charge, as a scatterer of heat", "A vacancy on Se's site in different crystals, at a charge of +2, as a scatterer of heat"], "method": {"programs": "VASP 6.6.1 for the forces, phono3py 4.13 for three-phonon scattering and the Boltzmann equation, FourPhonon 1.3 for four-phonon scattering, and our own scripts for the sum over the three lowest branches, isotope scattering (by Tamura's formula), relaxations, force constants and T-matrix", "steps": ["The defect was relaxed in r²SCAN from only 3 starting structures, which ended within 0.01 eV of each other, and the lowest was kept, so a lower structure may have been missed. Its charge and spin were chosen to give a closed shell, and we haven't checked that this charge is the stable one at any Fermi level.", "It was relaxed in r²SCAN in supercells of 64 and 216 sites, and from r²SCAN's structure in HSE06 and in PBEsol in 64, each at that method's own lattice constants, in a uniform background charge. Since one k-point can distort a defect in the small supercell, r²SCAN relaxed it there with 4 symmetric ones, and the force that one alone then leaves was taken out of the other two methods' relaxations. Its distances and stretching constants are given for the large supercell in r²SCAN, and for the small one in the other two.", "In each of those, force constants were calculated for the first neighbours of the vacant site, and for any far-moved or spin-bearing atoms and their neighbours, by moves of ±0.02 Å, with symmetry used for equivalent atoms. HSE06 and PBEsol take the change from the small supercell to the large one from r²SCAN. Further out, to about 11 Å, the change in the force constants comes from the defect's strain and the pure crystal's third-order constants.", "Each phonon's rate of scattering is the T-matrix's, which holds to all orders for one defect in an endless crystal (after Mingo and others, 2010). It's averaged over the defect's orientations, multiplied by the concentration, and added to the phonon's other rates. A rate that is given for a frequency is a weighted mean over the phonons within about 12% of it, each scaled to it as the fourth power (or within about 20% and as the square, for the pure crystal's). So near a sharp resonance it can be far from the rate at that very frequency. Mass and bonds interfere, so their separate parts don't add up to the whole. A resonance here is a frequency at which one scattering channel's phase shift rises through an odd multiple of π/2, where that channel scatters as strongly as it can. It may be sharp or very broad, and is counted only if the shift goes on by at least 0.1π before it falls back. The shifts are found with the crystal's spectrum smoothed over about 0.2% of its highest frequency, so a resonance that needs a sharper feature of that spectrum, such as a flat band's edge, isn't counted. In 200 tests on coarser grids of frequencies and wavevectors, 96% gave the same result within 3%. In the others the lowest resonance moved by up to 60%, or was found on only one grid.", "The pure crystal was relaxed in each method, at 0 K and with no thermal expansion. HSE06's was relaxed in r²SCAN with the hybrid's change in the forces and stress added, as found in a supercell of 64 atoms.", "Its harmonic force constants come from moving each atom by ±0.02 Å, in r²SCAN in a supercell of 216 atoms. HSE06's and PBEsol's are those, plus the method's own difference from r²SCAN in 64 atoms. Each supercell has one k-point, away from Γ, and a cutoff of 420 eV. The dipoles' long-range part has VASP's Born charges in PBEsol, and the electronic permittivity in r²SCAN from our DFT code. It's multiplied by 1.04 in HSE06 and 0.86 in PBEsol, as fitted to their distant force constants.", "Its third- and fourth-order constants were fitted to the forces in small, randomly shaken supercells, in r²SCAN and in PBEsol. HSE06 has no fit of its own. It takes r²SCAN's, with the third order multiplied by 0.97, the ratio of the two methods' cubic forces in one shaken supercell.", "The conductivity is the lattice's alone, with three-phonon, four-phonon and natural isotope scattering, and is a mean over directions unless one is named. Relaxation times were summed over a mesh of 29,791 wavevectors, except in the three lowest branches, which our own script summed over 6,000 distinct ones that crowd towards Γ. There the three- and four-phonon rates are interpolated, with the three-phonon ones near Γ calculated on meshes two and four times as fine. For longer waves than were calculated, both are taken to fall as the square of the frequency. What the full solution of the Boltzmann equation adds to the relaxation times' result was taken from a mesh of 9,261 wavevectors, and the tunnelling between branches was added."], "known_error": "This method missed our pass mark against measurements at 300 K. For 11 impurities that give few free carriers, r²SCAN's added thermal resistivity is typically off by a factor of 1.6, either way, where the mark was 1.5. The worst three are off by 2.5 to 3, and the conductivity itself typically by 22%. Of 21 pairs of their samples that differ clearly, 15 are in the right order. A twelfth impurity gave no result. It's much worse for dopants that give free carriers. For five in Si, 3C-SiC and GaN, the measured added resistivity is typically four times r²SCAN's, and can be far more, probably because the carriers' own scattering is left out. So these values aren't those of a crystal with that many free carriers. The change in the force constants is cut off beyond the nearest atoms, in every method alike. Against r²SCAN's own forces for a frozen sound wave, on ten dopants, that put the bonds' part of the scattering off by about 10% in the middle of the acoustic band, and by a typical factor of 1.5 (2.7 at worst) at the lowest frequencies tested, either way. Against published calculations of 12 defects, r²SCAN's added resistivity is within 40% for nine. For three shallow dopants it's about two to four times smaller than theirs, which we haven't explained."}, "results": {"r²SCAN": {"mean_conductivity_at_300_K_without_free_carriers_W_per_m_K": {"pure": 18.6, "1e17 per cm³": 18.6, "1e18 per cm³": 18.4, "1e19 per cm³": 16.5, "1e20 per cm³": 9.85, "1e21 per cm³": 4.02}, "defects_per_cm3_that_lower_it_by": {"a tenth": 8.4e+18, "half": 1.2e+20}, "with_1e20_defects_per_cm3": {"fall_at_300_K_percent": 47, "added_thermal_resistivity_at_300_K_m_K_per_kW": 48, "other_conductivities_W_per_m_K": {"at 200 K": {"pure": 30.1, "with_defects": 13.3}, "at 400 K": {"pure": 13.2, "with_defects": 7.88}, "at 600 K": {"pure": 8.05, "with_defects": 5.61}, "with boundaries that limit free paths to 20 nm, at 300 K": {"pure": 4.23, "with_defects": 2.9}, "with boundaries that limit free paths to 100 nm, at 300 K": {"pure": 8.59, "with_defects": 4.7}, "with boundaries that limit free paths to 1000 nm, at 300 K": {"pure": 14.4, "with_defects": 6.99}}, "below_which_half_of_the_heat_is_carried_by_relaxation_times_at_300_K": {"frequency_THz": {"pure": 1.4}, "free_path_nm": {"pure": 110}}, "mean_scattering_rates_of_phonons_at_300_K_per_ns": {"0.5 THz": {"by_the_defects": 0.42, "in_the_pure_crystal": 4.4}, "1 THz": {"by_the_defects": 10, "in_the_pure_crystal": 9.2}, "1.5 THz": {"by_the_defects": 78, "in_the_pure_crystal": 32}, "2 THz": {"by_the_defects": 94, "in_the_pure_crystal": 72}}}, "lowest_resonance": {"frequency_THz": 2.9}, "the_neighbours_of_the_empty_site": [{"to": "4 Zn", "distance_Å": 3.07}], "Se's_neighbours_in_the_pure_crystal": [{"to": "4 Zn", "distance_Å": 2.45, "stretching_constant_eV_per_Å2": 3.9}]}, "HSE06": {"mean_conductivity_at_300_K_without_free_carriers_W_per_m_K": {"pure": 17.9, "1e17 per cm³": 17.8, "1e18 per cm³": 17.6, "1e19 per cm³": 15.8, "1e20 per cm³": 9.39, "1e21 per cm³": 3.76}, "defects_per_cm3_that_lower_it_by": {"a tenth": 8.4e+18, "half": 1.2e+20}, "with_1e20_defects_per_cm3": {"fall_at_300_K_percent": 47, "added_thermal_resistivity_at_300_K_m_K_per_kW": 51, "other_conductivities_W_per_m_K": {"at 200 K": {"pure": 29.0, "with_defects": 12.6}, "at 400 K": {"pure": 12.7, "with_defects": 7.56}, "at 600 K": {"pure": 7.69, "with_defects": 5.36}, "with boundaries that limit free paths to 20 nm, at 300 K": {"pure": 4.2, "with_defects": 2.86}, "with boundaries that limit free paths to 100 nm, at 300 K": {"pure": 8.48, "with_defects": 4.6}, "with boundaries that limit free paths to 1000 nm, at 300 K": {"pure": 14.0, "with_defects": 6.79}}, "below_which_half_of_the_heat_is_carried_by_relaxation_times_at_300_K": {"frequency_THz": {"pure": 1.5}, "free_path_nm": {"pure": 100}}, "mean_scattering_rates_of_phonons_at_300_K_per_ns": {"0.5 THz": {"by_the_defects": 0.44, "in_the_pure_crystal": 4.5}, "1 THz": {"by_the_defects": 10, "in_the_pure_crystal": 9.8}, "1.5 THz": {"by_the_defects": 77, "in_the_pure_crystal": 32}, "2 THz": {"by_the_defects": 95, "in_the_pure_crystal": 69}}}, "lowest_resonance": {"frequency_THz": 3.0}, "the_neighbours_of_the_empty_site": [{"to": "4 Zn", "distance_Å": 3.07}], "Se's_neighbours_in_the_pure_crystal": [{"to": "4 Zn", "distance_Å": 2.47, "stretching_constant_eV_per_Å2": 3.8}]}, "PBEsol": {"mean_conductivity_at_300_K_without_free_carriers_W_per_m_K": {"pure": 18.7, "1e17 per cm³": 18.6, "1e18 per cm³": 18.4, "1e19 per cm³": 16.5, "1e20 per cm³": 10.0, "1e21 per cm³": 4.28}, "defects_per_cm3_that_lower_it_by": {"a tenth": 8.1e+18, "half": 1.2e+20}, "with_1e20_defects_per_cm3": {"fall_at_300_K_percent": 46, "added_thermal_resistivity_at_300_K_m_K_per_kW": 46, "other_conductivities_W_per_m_K": {"at 200 K": {"pure": 30.5, "with_defects": 13.7}, "at 400 K": {"pure": 13.2, "with_defects": 7.97}, "at 600 K": {"pure": 7.96, "with_defects": 5.59}, "with boundaries that limit free paths to 20 nm, at 300 K": {"pure": 3.87, "with_defects": 2.76}, "with boundaries that limit free paths to 100 nm, at 300 K": {"pure": 7.84, "with_defects": 4.53}, "with boundaries that limit free paths to 1000 nm, at 300 K": {"pure": 13.8, "with_defects": 6.83}}, "below_which_half_of_the_heat_is_carried_by_relaxation_times_at_300_K": {"frequency_THz": {"pure": 1.2}, "free_path_nm": {"pure": 190}}, "mean_scattering_rates_of_phonons_at_300_K_per_ns": {"0.5 THz": {"by_the_defects": 0.5, "in_the_pure_crystal": 3.9}, "1 THz": {"by_the_defects": 13, "in_the_pure_crystal": 8.0}, "1.5 THz": {"by_the_defects": 96, "in_the_pure_crystal": 42}, "2 THz": {"by_the_defects": 92, "in_the_pure_crystal": 100}}}, "lowest_resonance": {"frequency_THz": 2.8}, "the_neighbours_of_the_empty_site": [{"to": "4 Zn", "distance_Å": 3.04}], "Se's_neighbours_in_the_pure_crystal": [{"to": "4 Zn", "distance_Å": 2.44, "stretching_constant_eV_per_Å2": 4.1}]}}, "agreement": "At 300 K, 1e20 of these defects per cm³ lower the mean conductivity by 47% in r²SCAN, 47% in HSE06 and 46% in PBEsol. So the methods agree closely on the added resistivity, whose largest value is 1.09 times the smallest. The lowest resonance is at 2.9 THz in r²SCAN, 3.0 THz in HSE06 and 2.8 THz in PBEsol.", "structure": {"host": {"cell_in_Å": {"r²SCAN": {"a": 5.667}, "HSE06": {"a": 5.701}, "PBEsol": {"a": 5.64}}, "sites_in_r²SCAN": [["Zn", "4a", 0.0, 0.0, 0.0], ["Se", "4c", 0.25, 0.25, 0.25]], "starting_structure": "a measured one from the Crystallography Open Database"}, "nearby_atoms_in_r²SCAN_in_Å_from_the_empty_site_with_x_along_a_and_y_in_the_plane_of_a_and_b": [["Zn", 1.78, 1.78, -1.77], ["Zn", 1.78, -1.77, 1.78], ["Zn", -1.77, 1.77, 1.78], ["Zn", -1.78, -1.78, -1.78], ["Se", 2.86, 2.86, 0.04], ["Se", -2.86, -2.86, 0.03], ["Se", -2.86, 0.03, -2.86], ["Se", -0.03, 2.85, -2.86], ["Se", 2.86, 0.04, 2.86], ["Se", -0.03, -2.86, 2.86], ["Se", 2.85, -2.86, -0.03], ["Se", 0.03, -2.86, -2.86], ["Se", 2.86, -0.03, -2.86], ["Se", -2.85, 2.85, -0.03], ["Se", -2.86, -0.03, 2.85], ["Se", 0.04, 2.86, 2.86]]}, "notes": {"on all the methods": ["These values are for this defect alone, spread at random, with no clusters or precipitates. The higher concentrations may be far more than the crystal can dissolve.", "A charged defect comes with free carriers or with other defects that balance its charge, and their own scattering is left out, as is any heat that carriers conduct. For a shallow dopant, the free carriers can scatter more than the dopant does.", "The charge's pull on the ions is included only within the supercell. In 16 tests in r²SCAN, carrying it on to 11 Å by Coulomb's law typically raised the added resistivity by about 10% (from −4 to +21%), so it's probably a little low here, unless other charges screen that pull. The rates at the lowest frequencies typically rose by half, and at most nearly threefold, while some others fell. In 56 more tests it moved the lowest resonance by over 10% in about a tenth, and at most by a factor of two.", "Spin–orbit coupling is left out.", "In r²SCAN, the added resistivity at 1e20 per cm³ changes by 2.3% without the finest mesh of wavevectors, by relaxation times.", "The pure crystal's own force constants and scattering rates were calculated once beforehand, in 722 core-hours, which the runs below leave out.", "VASP prints its BRMIX warning once in a charged cell's first, rough run, since that starts from neutral atoms' density. That one is harmless."]}, "run_times": ["r²SCAN relaxation in VASP, 10 runs (63 to 215 atoms): 974 to 4,981 s each on 32 vCPUs (AMD EPYC, Intel Xeon).", "r²SCAN relaxation in VASP (63 atoms): 212 s on 16 vCPUs (Intel Xeon).", "r²SCAN force constants in VASP (63 atoms): 1,388 s on 16 vCPUs (AMD EPYC).", "the change in the force constants, and the supercell's stability, 8 runs: 1 to 2 s each on 4 vCPUs (AMD EPYC, Intel Xeon).", "r²SCAN force constants in VASP, 2 runs (215 atoms): 5,616 to 14,925 s each on 32 vCPUs (AMD EPYC).", "the T-matrix, and the Boltzmann equation in phono3py, 3 runs: 295 to 447 s each on 16 vCPUs (AMD EPYC, Intel Xeon).", "the scattering's phase shifts, for any resonances, 3 runs: 90 to 115 s each on 16 vCPUs (AMD EPYC, Intel Xeon).", "HSE06 relaxation in VASP (63 atoms): 747 s on 32 vCPUs (AMD EPYC).", "HSE06 force constants in VASP, 2 runs (63 atoms): 1,541 to 1,718 s each on 32 vCPUs (Intel Xeon).", "PBEsol relaxation in VASP (63 atoms): 230 s on 16 vCPUs (AMD EPYC).", "PBEsol force constants in VASP (63 atoms): 566 s on 16 vCPUs (Intel Xeon)."]}